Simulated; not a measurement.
{"material": "amorphous Sn₆₂Ge₁₆In₁₁Zn₁₁ oxide", "family": "amorphous oxide semiconductors", "design": {"base": "Sn", "second": "In", "second_percent": 11, "third": "Zn", "third_percent": 11, "fourth": "Ge", "fourth_percent": 16}, "nominal_atomic_percent": {"Ge": 5.64, "In": 3.88, "O": 64.73, "Sn": 21.87, "Zn": 3.88}, "method": "One cell of this glass, which learned potentials quenched from the melt and DFT then relaxed. One cell's values scatter about the glass's. Springs kept the hot anions from pairing. So fast a quench leaves more disorder than a real glass has, and the composition may really crystallise or unmix. VASP then calculated the cells in r²SCAN+rVV10 at one k-point, without spin. A cell counts as relaxed if no force is over 0.15 eV/Å. A learned potential proposes how the ions follow a strain or a field, and directions in which it slides are pinned. That can leave one cell's modulus a fifth too high. The moduli are Voigt's averages, an upper bound. Neighbours are counted within 1.32 times the cation's usual distance to its three nearest anions, and their means are over the cations. The mean bond length averages each kind of bond's median. The formation energy is from the elements' crystals and molecules, whose runs had their own cutoff and k-meshes, with no correction. The electrons' responses are plain r²SCAN's. The spectrum is of independent electrons on a finer mesh, with the empty bands raised by HSE06's shift. Tauc's line is fitted where α is 30,000 to 200,000 per cm, and no gap is given where it ends well below the cells' lowest transitions. The index is at 633 nm, from ε∞ in a finite field, with that spectrum's dispersion.", "check_against_measurements": {"summary": "Against measurements on dense films and bulk glasses of oxides and oxynitrides, this method's mean error, and its root-mean-square error in a change, were: density 1% low and 5% (45 cases); Young's modulus 18% low and 21% (29 cases); index 1% high and 3% (34 cases); dielectric constant κ 3% low and 37% (76 cases); Tauc gap 13% low and 23% (31 cases, and 1 with no value). Over amorphous materials of all sorts, they were 1% high and 2% for 50 bond lengths, and 1% high and 13% for 53 coordination numbers. No formation energy or thermal conductivity was compared.", "properties": {"density": {"bar": "met", "least_change_taken_as_resolved": "12%"}, "Young's modulus": {"bar": "missed, with an error in a change of 21% (23% among films), against a bar of 11% and 64% for predicting no change", "least_change_taken_as_resolved": "26%"}, "refractive index": {"bar": "missed, with an error in a change of 4.1% among films, against a bar of 3.5% and 19% for predicting no change", "least_change_taken_as_resolved": "7%"}, "dielectric constant κ": {"bar": "missed, with an error in a change of 37% (45% among films), against a bar of 15% and 90% for predicting no change", "least_change_taken_as_resolved": "57%"}, "mean bond length": {"bar": "missed, with an error in a change of 2.7% among films, against a bar of 2% and 22% for predicting no change", "least_change_taken_as_resolved": "4%"}, "mean coordination number": {"bar": "missed, with an error in a change of 13% (15% among films), against a bar of 10% and 69% for predicting no change", "least_change_taken_as_resolved": "17%"}}}, "atoms_in_the_cell": {"Ge": 6, "In": 4, "O": 65, "Sn": 22, "Zn": 3}, "density_g_per_cm3": 5.901, "youngs_modulus_gpa": 110.896, "mean_coordination": 5.314, "mean_bond_length_angstrom": 2.021, "formation_energy_ev_per_atom": -1.719, "bulk_modulus_gpa": 100.93, "shear_modulus_gpa": 42.106, "failures": [], "structure_from_the_learned_potential": {"cubic_cell_side_angstrom": 11.033, "positions_angstrom": {"Ge": [[1.164, 4.364, 9.755], [4.133, 9.508, 3.779], [0.672, 7.025, 8.771], [3.297, 5.231, 1.119], [2.378, 10.596, 6.503], [1.365, 10.35, 9.523]], "In": [[6.367, 1.901, 6.805], [6.929, 0.645, 10.562], [3.063, 8.5, 0.438], [1.494, 2.709, 7.166]], "O": [[7.36, 6.925, 5.46], [1.801, 4.565, 0.489], [10.972, 0.484, 4.07], [10.945, 5.948, 10.076], [6.166, 3.972, 7.42], [9.242, 10.207, 1.731], [8.273, 2.466, 6.202], [5.158, 5.334, 5.019], [4.016, 4.437, 2.453], [4.092, 8.31, 9.677], [10.674, 1.828, 7.902], [7.176, 8.169, 2.847], [5.59, 2.713, 4.8], [4.205, 6.046, 7.197], [1.107, 5.727, 3.626], [8.645, 1.812, 0.434], [7.741, 0.7, 3.775], [4.405, 5.424, 10.822], [2.59, 3.475, 8.955], [2.155, 6.103, 9.185], [3.824, 9.582, 2.049], [9.338, 10.799, 5.925], [9.504, 5.523, 4.799], [8.67, 7.627, 10.635], [3.253, 2.104, 0.279], [9.281, 2.906, 3.387], [1.998, 0.292, 8.227], [2.559, 3.874, 5.824], [0.609, 9.092, 3.286], [0.372, 4.35, 8.099], [3.851, 9.794, 6.934], [3.792, 1.357, 2.948], [5.654, 10.381, 4.007], [9.828, 7.102, 2.142], [1.194, 2.919, 3.043], [6.294, 0.159, 1.512], [2.024, 1.187, 5.831], [2.772, 10.354, 4.527], [7.969, 4.723, 0.048], [8.686, 8.402, 7.748], [8.52, 0.297, 9.248], [1.034, 8.669, 9.189], [1.032, 9.486, 6.443], [10.749, 3.122, 5.562], [5.89, 8.157, 7.616], [6.452, 2.883, 2.218], [6.317, 6.169, 9.259], [2.603, 10.35, 10.736], [6.01, 2.766, 10.012], [6.565, 9.503, 9.848], [4.315, 2.173, 7.474], [0.063, 6.93, 7.181], [2.766, 6.849, 1.664], [7.434, 5.233, 2.776], [9.579, 8.114, 4.892], [8.609, 3.067, 8.947], [0.881, 8.442, 0.845], [0.015, 11.012, 10.496], [4.907, 0.394, 9.738], [1.45, 0.567, 1.865], [8.65, 5.331, 7.692], [10.054, 4.548, 1.671], [6.504, 10.969, 7.284], [4.307, 7.94, 4.505], [0.256, 2.936, 10.532]], "Sn": [[0.831, 7.257, 2.504], [5.753, 1.279, 3.295], [5.14, 9.914, 8.425], [7.517, 10.052, 2.639], [10.836, 4.236, 3.778], [9.344, 1.494, 4.826], [0.107, 10.201, 1.481], [7.413, 7.873, 9.174], [4.224, 6.439, 9.125], [5.434, 7.171, 5.919], [7.088, 4.3, 9.235], [9.648, 3.583, 7.293], [9.457, 6.06, 0.417], [4.35, 4.072, 6.452], [10.766, 9.695, 5.022], [9.217, 6.861, 6.502], [4.096, 2.231, 9.537], [8.397, 6.826, 3.638], [8.358, 3.389, 1.632], [1.932, 1.198, 3.796], [9.896, 1.64, 9.789], [5.733, 4.383, 3.4]], "Zn": [[1.474, 2.606, 1.076], [8.39, 10.409, 7.55], [3.466, 0.408, 1.164]]}}, "structure_relaxed_by_dft": {"cubic_cell_side_angstrom": 11.01, "positions_angstrom": {"Ge": [[1.156, 4.376, 9.738], [4.118, 9.478, 3.76], [0.665, 7.025, 8.734], [3.289, 5.205, 1.126], [2.386, 10.575, 6.468], [1.365, 10.346, 9.488]], "In": [[6.347, 1.908, 6.804], [6.913, 0.64, 10.543], [3.057, 8.463, 0.423], [1.502, 2.682, 7.172]], "O": [[7.338, 6.91, 5.449], [1.773, 4.581, 0.501], [10.956, 0.482, 4.062], [10.913, 5.938, 10.039], [6.138, 3.984, 7.416], [9.23, 10.185, 1.748], [8.247, 2.472, 6.189], [5.147, 5.319, 5.01], [4.015, 4.408, 2.457], [4.074, 8.293, 9.633], [10.648, 1.809, 7.882], [7.153, 8.14, 2.822], [5.576, 2.695, 4.789], [4.187, 6.043, 7.182], [1.111, 5.72, 3.646], [8.627, 1.809, 0.437], [7.728, 0.7, 3.775], [4.391, 5.381, 10.792], [2.603, 3.505, 8.942], [2.149, 6.112, 9.171], [3.814, 9.554, 2.029], [9.307, 10.772, 5.902], [9.484, 5.498, 4.798], [8.664, 7.616, 10.618], [3.24, 2.119, 0.286], [9.265, 2.895, 3.374], [2.019, 0.316, 8.2], [2.528, 3.884, 5.825], [0.619, 9.063, 3.276], [0.37, 4.339, 8.075], [3.847, 9.753, 6.914], [3.788, 1.341, 2.945], [5.64, 10.351, 4.011], [9.816, 7.083, 2.152], [1.201, 2.921, 3.032], [6.287, 0.147, 1.512], [2.052, 1.2, 5.806], [2.75, 10.313, 4.514], [7.961, 4.72, 0.046], [8.687, 8.387, 7.737], [8.506, 0.277, 9.24], [0.99, 8.675, 9.15], [1.011, 9.49, 6.445], [10.733, 3.098, 5.547], [5.898, 8.151, 7.589], [6.441, 2.868, 2.208], [6.303, 6.169, 9.257], [2.6, 10.317, 10.706], [5.999, 2.781, 9.995], [6.544, 9.481, 9.849], [4.294, 2.17, 7.463], [0.068, 6.919, 7.134], [2.788, 6.832, 1.684], [7.412, 5.221, 2.772], [9.545, 8.103, 4.872], [8.587, 3.052, 8.922], [0.873, 8.395, 0.822], [0.017, 11.0, 10.473], [4.889, 0.403, 9.724], [1.446, 0.56, 1.855], [8.63, 5.323, 7.693], [10.05, 4.537, 1.667], [6.481, 10.955, 7.287], [4.302, 7.904, 4.477], [0.251, 2.935, 10.502]], "Sn": [[0.851, 7.232, 2.501], [5.743, 1.266, 3.284], [5.121, 9.891, 8.417], [7.507, 10.023, 2.654], [10.824, 4.226, 3.776], [9.331, 1.495, 4.821], [0.116, 10.163, 1.462], [7.407, 7.867, 9.159], [4.214, 6.415, 9.11], [5.414, 7.159, 5.909], [7.085, 4.308, 9.215], [9.632, 3.575, 7.272], [9.451, 6.052, 0.423], [4.32, 4.073, 6.44], [10.743, 9.671, 5.006], [9.189, 6.845, 6.487], [4.092, 2.246, 9.532], [8.378, 6.808, 3.633], [8.345, 3.386, 1.628], [1.928, 1.198, 3.778], [9.869, 1.634, 9.769], [5.726, 4.355, 3.404]], "Zn": [[1.449, 2.6, 1.067], [8.372, 10.394, 7.53], [3.459, 0.405, 1.146]]}}, "run_times": ["melt and quench on the learned potential PET-MAD-S 1.6 (with VASP's single points, to correct its pressure), 6 runs (99 to 102 atoms): 2,143 to 4,397 s each on 16 vCPUs (AMD EPYC, Intel Xeon).", "r²SCAN+rVV10 relaxation in VASP, 6 runs (99 to 102 atoms): 851 to 2,162 s each on 16 vCPUs (AMD EPYC, Intel Xeon).", "r²SCAN response to a field in VASP, 4 runs (99 to 102 atoms): 1,487 to 3,214 s each on 16 vCPUs (AMD EPYC, Intel Xeon).", "r²SCAN+rVV10 force constants in VASP, 4 runs (99 to 102 atoms): 1,413 to 2,149 s each on 16 vCPUs (AMD EPYC, Intel Xeon).", "r²SCAN+rVV10 elastic constants in VASP, 6 runs (99 to 102 atoms): 2,055 to 3,274 s each on 16 vCPUs (AMD EPYC, Intel Xeon).", "HSE06 levels in VASP, 4 runs (99 to 102 atoms): 208 to 319 s each on 16 vCPUs (AMD EPYC, Intel Xeon).", "r²SCAN optical spectrum in VASP, 4 runs (99 to 102 atoms): 1,425 to 2,307 s each on 16 vCPUs (AMD EPYC, Intel Xeon)."]}